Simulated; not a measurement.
{"formula": "BaV2(P2O7)2", "space_group": "P-1", "property": "effective masses", "method": {"name": "r²SCAN+U without spin–orbit coupling or phonons, as the bare bands' conductivity masses, averaged over each edge's carriers at 300 K", "program": "The DFT code and BoltzTraP2 26.3.1"}, "notes": ["A carrier's mass is the harmonic mean over directions.", "The distance to the next band is the least at one k-point, among the states within 0.1 eV of the edge.", "A density-of-states mass is that of one band with both spins which would hold as many carriers.", "The moments are held in their order, which a real crystal may have lost at 300 K. Another order, even of nearly the same energy, can halve or double a heavy mass.", "Values are capped at 50 mₑ. A heavier mass is only rough, and the interpolation's noise can make it far too light.", "These masses can depend strongly on the U, and with the same U two codes differed by a quarter in one of our tests. Real carriers in such a crystal may hop as small polarons, which are left out.", "Coordinates of k are in the reciprocal axes of the conventional cell.", "The remaining notes are on the crystal's structure and ground state.", "In our tests on oxides, the gap in r²SCAN with a U missed measured ones by 0.5 eV on average, and was about as often too wide as too narrow.", "r²SCAN+U can choose the wrong magnetic order, or give one to a crystal that really has none."], "caution": "Some of these results are doubtful; see the notes after them.", "values": {"electron_mass_mₑ": 20, "electron_masses_by_direction_mₑ": {"at 2° from a": 7.6, "at 10° from c": "over 50", "at 2° from the normal to the ac plane": "over 50"}, "electron_density_of_states_mass_mₑ": 13, "effective_density_of_conduction_states_at_300_K_per_cm3": 1.2e+21, "conduction_bottom_at": "zone-boundary point k = (0.5, −0.5, 0)", "distance_to_the_next_conduction_band_of_its_spin_eV": 0.0, "distance_to_the_conduction_bottom_of_the_other_spin_eV": 1.27, "hole_mass_mₑ": 5.0, "hole_masses_by_direction_mₑ": {"at 3° from b": 2.2, "at 18° from the normal to the ab plane": 7.5, "at 24° from a": "over 50"}, "hole_density_of_states_mass_mₑ": 4.7, "effective_density_of_valence_states_at_300_K_per_cm3": 2.6e+20, "valence_top_at": "Γ", "distance_to_the_next_valence_band_of_its_spin_eV": 0.1, "distance_to_the_valence_top_of_the_other_spin_eV": 1.88}, "structure": {"cell": {"a": 6.157, "b": 6.31, "c": 7.911, "alpha": 96.44, "beta": 101.25, "gamma": 105.71}, "sites": [["Ba", "1a", 0, 0, 0], ["V", "2i", 0.3788, 0.6945, 0.2296], ["P", "2i", 0.1855, 0.47, 0.8096], ["P", "2i", 0.4791, 0.2467, 0.334], ["O", "2i", 0.0626, 0.6764, 0.2612], ["O", "2i", 0.2175, 0.6462, 0.9674], ["O", "2i", 0.2611, 0.6011, 0.6589], ["O", "2i", 0.3107, 0.3609, 0.2429], ["O", "2i", 0.3356, 0.3144, 0.8463], ["O", "2i", 0.4326, 0.0233, 0.2175], ["O", "2i", 0.4719, 0.2314, 0.5209]], "relaxed_in": "r²SCAN+U (U = 1 eV on V)", "starting_structure": "a calculated one from the Materials Project"}, "ground_state": {"method": "r²SCAN+U", "program": "dft", "energy_above_hull_meV_per_atom": 0, "magnetic_order": "ferromagnetic", "kind_of_order_is_decided_in_this_method": false}, "notes_on_the_results": {"notes": ["Electrons, whose edge lies at the zone-boundary point k = (0.5, −0.5, 0): 7.63 mₑ at 2° from a, 58 at 10° from c and 220 at 2° from the normal to the ac plane, with a harmonic mean of 19.6. Their density-of-states mass, that of one band with both spins which would hold as many carriers as all their valleys do, is 13.3 mₑ. At the edge's own wavevector, the next band of its spin lies 0.05 eV higher. Among the states within 0.1 eV of the edge, that vertical distance falls to zero. The other spin's edge lies about 1.27 eV higher.", "Holes, whose edge lies at Γ: 2.19 mₑ at 3° from b, 7.45 at 18° from the normal to the ab plane and 64 at 24° from a, with a harmonic mean of 4.95. Their density-of-states mass, that of one band with both spins which would hold as many carriers as all their valleys do, is 4.70 mₑ. At the edge's own wavevector, the next band of its spin lies 0.21 eV lower. Among the states within 0.1 eV of the edge, that vertical distance falls to about 0.10 eV. The other spin's edge lies about 1.88 eV lower.", "The gap of these bands, 1.57 eV, is well under HSE06's, 3.24, but HSE06 can overstate the gaps of such compounds, so either may be the nearer.", "The remaining notes are on the crystal's structure and ground state.", "The magnetic order is undecided, since the lowest states are too close to rank with confidence.", "The gap depends on the order: in r²SCAN+U and on the same k-points, another state, with opposed spins and no net moment, has a gap that is 0.18 eV wider."], "on_the_method": {"known_error": "We have no test on magnets or on bands as narrow as its electrons' and holes', whose masses depend strongly on the functional and the U, and whose real carriers often hop as small polarons."}}, "run_times": {"this_property": ["r²SCAN+U single point with band energies, 5 runs (21 atoms, 144 k-points, spin-polarised): from 57 s (bands at 1 k-point) to 2.6 min (bands at 320 k-points) on 16 vCPUs, summing to 8.1 min.", "BoltzTraP2, band interpolation and Boltzmann transport (21 atoms, 6 bands, 376 irreducible k-points): 4 s on 4 vCPUs (Intel Xeon).", "Together these used 2.2 vCPU-hours."]}}